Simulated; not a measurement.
{"formula": "SrCaZnP2", "space_group": "Cmc2_1", "property": "point defect", "of": {"defect": "Al on Zn's site"}, "method": {"name": "HSE06 supercell at one k-point, with the atoms held where r²SCAN left them after a search in PBEsol, and corrected for its size", "program": "VASP 6.6.1, with our DFT code for the band gap and the permittivities, and pydefect 0.10.1 for the correction"}, "notes": ["Charges from +1 to −1 were calculated, in a supercell of 50 atoms whose images lie 11.0 Å apart. There, at one mean-value k-point, away from Γ, VASP relaxed ten defect structures with PBEsol, and then, with r²SCAN, the best at each charge that the defect held. A relaxation stops, often at its first step in the second functional, once it is predicted to gain under 4 meV more in the first or 8 meV in the second, and that gain is counted. One that runs out of steps may have up to 50 meV left. The size correction (after Kumagai and Oba) uses a static permittivity of 15.1 to 17.3 by axis.", "Only the nearest neighbours are listed, so longer bonds may be left out.", "A shallow level's depth isn't the hybrid's own, since the model takes its mass and permittivity from the study in r²SCAN."], "caution": "Some of these results are doubtful; see the notes after them.", "values": {"host_band_gap_eV": 1.0, "stable_charges": [1, 0], "transition_levels": [{"charges": "+1/0", "above_valence_band_eV": 0.97, "below_conduction_band_eV": 0.03, "kind": "shallow donor"}]}, "structure": {"cell": {"a": 4.075, "b": 16.369, "c": 7.348}, "sites": [["Sr", "4a", 0, 0.0315, 0], ["Ca", "4a", 0, 0.2065, 0.33], ["Zn", "4a", 0, 0.3789, 0.1061], ["P", "4a", 0, 0.171, 0.7285], ["P", "4a", 0, 0.4235, 0.7988]], "relaxed_in": "r²SCAN", "starting_structure": "a calculated one, made by putting other elements into a structure from the Materials Project or the Crystallography Open Database and relaxing it with the learned potential PET-OMat"}, "ground_state": {"method": "r²SCAN", "program": "our DFT code", "energy_above_hull_meV_per_atom": 62, "magnetic_order": "none"}, "notes_on_the_results": {"notes": ["VASP then ran HSE06 on two of the defect's structures and on the perfect cell, with the atoms held. Those are the states that were stable in r²SCAN or might become so, and the hybrid hasn't tested any other charge. The valence-band top is the perfect cell's highest level, moved by r²SCAN's step from its k-point to the true top, and the gap of 1.0 eV is HSE06's by our DFT code.", "As the Fermi level rises through the gap, the defect's charge goes from +1 to 0. (+1/0) is shallow: no deeper state of its electron was found, and a hydrogen-like model with a calculated band mass of 0.54 free-electron masses binds it by roughly 0.029 eV. No negative state was found to be stable in the gap.", "Counting from the valence-band top, the study from r²SCAN's energies, in the same gap, has (+1/0) shallow, about 0.029 eV from the conduction-band bottom by a hydrogen-like model.", "At a charge of +1, it has 4 P at 2.39 to 2.81 Å, where Zn had 3 P at 2.37 Å, and lies 0.4 Å off the site.", "In HSE06 some of the charge is in a band at a charge of 0, so that state is left out.", "At a charge of −1 the extra electrons spread widely from each of the search's usual starting structures that settled in PBEsol, whose conduction band lies too low. So four distorted starting structures were relaxed again at a k-point where that band lies 0.29 eV higher. None gave a settled structure with those electrons localised in the gap. A DX centre isn't ruled out.", "These further numbers aren't settled. A state at a charge of 0 isn't counted, since some of the charge is in a band. If it is counted, then by HSE06's own states, at +1 and 0, (+1/0) lies 0.22 eV inside the conduction band. The energy of so spread an electron depends on the cell. At its one k-point, the perfect crystal's lowest empty level lies 0.43 eV above the conduction-band bottom, and the electron gains up to 0.11 eV by exchange with itself.", "The remaining notes are on the crystal's structure and ground state.", "The crystal lies 62 meV per atom above another structure of this formula, one from OQMD in space group Cmc2_1 too but with its atoms arranged differently.", "At its size, the gap in r²SCAN is typically 20 to 40% too narrow, by our tests, and can be under half the real one."], "on_the_method": {"known_error": "Twenty donors' levels were 0.13 eV from measured ones on average, but the eight deeper than 0.1 eV were 0.3 off and the worst 1.2."}}, "run_times": {"this_property": ["Our DFT code, r²SCAN single point (10 atoms, 48 k-points): 10 s on 4 vCPUs (AMD EPYC).", "Our DFT code, HSE06 single point with band energies (10 atoms, 80 k-points, bands at 2 k-points): 1.7 min on 16 vCPUs (AMD EPYC).", "Our DFT code, r²SCAN single point with band energies (10 atoms, 80 k-points, bands at 4 k-points): 14 s on 4 vCPUs (AMD EPYC).", "Our DFT code, r²SCAN DFPT Γ-point phonons, permittivity and Born charges with their ground state (10 atoms, 120 k-points, 630-point k-mesh for the density and further k-points of its own for the field's response): 1.8 min on 16 vCPUs (AMD EPYC).", "pydefect, finite-size charge corrections, 10 runs: 2 to 4 s each on 4 vCPUs, summing to 22 s.", "Its runs, timed or not, include those on the perfect crystal, and the semilocal search for the defect's structures."]}}